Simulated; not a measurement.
{"formula": "Ba4GaSi3", "space_group": "Pmm2", "property": "magnetic ground state among collinear orders", "method": {"name": "r²SCAN", "program": "dft", "known_error": "On metals with no moment on V to Ni or in an f shell in our tests, it told rightly whether a magnet has a net moment or is an antiferromagnet in 4 of 7, gave moments to 7 of 18 that have no magnetic order, and made weak magnets' moments several times too large. Its competing phases and elements may have used any of our builds. Put on one zero, their energies agreed within 0.13 meV per atom in nine of ten, but about one magnetic run in fifty ended in another state."}, "notes": ["The moments are spins alone, and a site's is that within a sphere whose radius is about 0.4 of its atom's shortest bond.", "A label such as Ba2 counts that element's sites, in the structure's order."], "caution": "Some of these results are doubtful; see the notes after them.", "values": {"magnetic_order": "ferromagnetic", "kind_of_order_is_decided_in_this_method": false, "net_moment_μB_per_formula_unit": 0.44, "magnetisation_T": 0.019, "site_moments_μB": {"Ba2": 0.04, "Ba4": 0.06, "Ga": 0.05}, "spin_polarisation_at_fermi_level_percent": -28, "list_of_orders": [{"order": "parallel spins", "energy_meV_per_magnetic_atom": 0}, {"order": "no moments", "energy_meV_per_magnetic_atom": 3.5}]}, "structure": {"cell": {"a": 4.218, "b": 5.03, "c": 12.323}, "sites": [["Ba", "1a", 0, 0, 0], ["Ba", "1b", 0, 0.5, 0.4888], ["Ba", "1c", 0.5, 0, 0.2715], ["Ba", "1d", 0.5, 0.5, 0.7741], ["Ga", "1a", 0, 0, 0.6896], ["Si", "1b", 0, 0.5, 0.1909], ["Si", "1c", 0.5, 0, 0.5721], ["Si", "1d", 0.5, 0.5, 0.0794]], "relaxed_in": "r²SCAN", "starting_structure": "a calculated one from the Alexandria database"}, "ground_state": {"method": "r²SCAN", "program": "dft", "energy_above_hull_meV_per_atom": 14}, "notes_on_the_results": {"notes": ["By their coarse meshes of k-points, the list's energies can be several meV off.", "The polarisation is averaged over about 0.1 eV, and is negative since it favours the minority spin.", "The magnetic order is undecided, since the lowest states are too close to rank with confidence. One of them has no moments, and the values are for another. DFT often gives a metal weak moments that the real one lacks, so this one's may not be real.", "No state is clearly lower than this one, of those found from seven collinear starts. The list's distances and energies, per magnetic atom, are from rougher runs with fewer k-points, on the structure relaxed from parallel spins. With the two compared states relaxed and with the full k-points, the best other state lies 2.2 meV per magnetic atom higher. One rougher run, whose opposed spins are slight within the atomic spheres, ended 0.9 meV per magnetic atom below parallel spins, and isn't counted among the other states. The atoms that count as magnetic here are half of the Ba and all of the Ga."]}}